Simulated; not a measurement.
{"formula": "K2BaPu3O12", "space_group": "P-1", "property": "relaxed structure and formation energy", "method": {"name": "r²SCAN", "program": "dft", "known_error": "On compounds of Pa to Cm in our tests, with or without rVV10, it missed over 50 measured formation enthalpies by 0.07 to 0.08 eV per atom and 147 volumes by 2.2% on average."}, "notes": ["A learned potential took the relaxation's first steps, and DFT finished it. No distortion of lower symmetry was looked for, except any that an order of spins or orbitals brings, so the crystal may be unstable against one.", "The values with spin–orbit coupling rest on a further run, with no atom moved and the spins started along c. All the others leave it out. With Pa to Cm we haven't tested the coupling's effect on the formation energy against measurement, and it can differ much between functionals and between programs.", "The hull is built from a list of measured and predicted phases of these elements, in the same method. Most of those were relaxed by a learned potential and then loosely by DFT, which in a few left the potential's cell as it was.", "In our tests the cohesive energies of Th to Cm missed by up to 1 eV per atom.", "The density takes Pu's mass number as 244.", "A label such as Pu1 counts that element's sites, in the structure's order.", "The crystal's structure is within 0.1 Å of space group C2/m.", "The formation energy is relative to bcc K, bcc Ba, distorted δ-Pu (not its usual form, antiferromagnetic in r²SCAN, unlike the real metal) and O₂ molecules.", "Our list of phases has no other structure of this formula, so none was compared.", "A partly filled 5f shell has several states in r²SCAN, and a calculation can end in one that is up to 0.1 eV per atom above the lowest, with another gap and another ranking of the magnetic orders. An order of the 5f electrons can distort a crystal far more here than it really does: in our tests it strained a cubic one by 3.5%.", "The moments on plutonium are the spins alone, without the orbital moment, which opposes the spin and is usually as large or larger. The real moments on plutonium, and their order, may be quite different, or they may vanish.", "Plutonium has no stable isotope, so this crystal is radioactive.", "With spin–orbit coupling a gap in r²SCAN is usually too narrow, so it needn't be nearer the real one than the gap without.", "r²SCAN can choose the wrong magnetic order, or give one to a crystal that really has none."], "caution": "Some of these results are doubtful; see the notes after them.", "structure": {"cell": {"a": 7.218, "b": 7.24, "c": 7.526, "alpha": 65.18, "beta": 65.12, "gamma": 68}, "sites": [["K", "2i", 0.4127, 0.4124, 0.3379], ["Ba", "1a", 0, 0, 0], ["Pu", "1b", 0, 0, 0.5], ["Pu", "1c", 0, 0.5, 0], ["Pu", "1d", 0.5, 0, 0], ["O", "2i", 0.1164, 0.7354, 0.7386], ["O", "2i", 0.1332, 0.1454, 0.5302], ["O", "2i", 0.135, 0.5513, 0.1261], ["O", "2i", 0.2643, 0.2725, 0.8974], ["O", "2i", 0.2704, 0.8824, 0.2486], ["O", "2i", 0.4532, 0.8746, 0.8623]], "relaxed_in": "r²SCAN", "before_relaxation": {"source": "a calculated one from the Alexandria database", "space_group": "R-3m", "cell": {"a": 8.04, "c": 17.417}, "sites": [["K", "6c", 0, 0, 0.3836], ["Ba", "3a", 0, 0, 0], ["Pu", "9d", 0.5, 0, 0.5], ["O", "18h", 0.1248, 0.8752, 0.1425], ["O", "18h", 0.1396, 0.8604, 0.7291]]}}, "values": {"formation_energy_eV_per_atom": -2.571, "energy_above_hull_meV_per_atom": 51, "cohesive_energy_eV_per_atom": 5.21, "band_gap_eV": 1.08, "gap_is_direct": true, "least_direct_gap_eV": 1.08, "density_g_per_cm3": 6.02, "volume_Å3_per_atom": 17.46, "magnetic_order": "ferrimagnetic", "kind_of_order_is_decided_in_this_method": true, "net_moment_μB_per_formula_unit": 2.0, "formation_energy_with_spin_orbit_eV_per_atom": -2.657, "band_gap_with_spin_orbit_eV": 0.79, "dimensions_of_bonding": 3, "is_polar": false, "nearest_neighbours_Å": {"Pu–O": 1.8, "K–O": 2.72, "Ba–O": 2.87}, "neighbours": {"K": "6 O at 2.72 to 3.30 Å [3 more O at 3.63 to 3.73 Å]", "Ba": "12 O at 2.87 to 3.05 Å [distorted BaO₁₂ icosahedron]", "Pu1": "6 O (2 at 1.80, 2 at 2.19 and 2 at 2.26 Å, the nearest two 180° apart) [PuO₆ octahedron, uneven bonds, angles 83 to 97°]", "Pu2": "6 O (2 at 1.83, 2 at 2.09 and 2 at 2.10 Å, the nearest two 180° apart) [PuO₆ octahedron, uneven bonds, angles 87 to 93°]", "Pu3": "6 O (2 at 1.82, 2 at 2.02 and 2 at 2.17 Å) [PuO₆ octahedron, uneven bonds]", "O1, O4 and O5": "2 Pu at 2.02 to 2.26 Å (136 to 142° apart), 1 Ba at 2.90 to 2.97 Å and 1 K at 3.02 to 3.30 Å", "O2, O3 and O6": "1 Pu at 1.80 to 1.83 Å, 1 K at 2.72 to 2.83 Å and 1 Ba at 2.87 to 3.05 Å"}, "shortest_distances_of_other_pairs_Å": {"Ba–Pu": 3.61, "K–K": 3.94, "Pu–Pu": 3.97}, "lowest_mixture_of_other_formulas": [{"formula": "K2Pu2O7", "space_group": "P-1", "share_of_atoms": 0.611, "formation_energy_eV_per_atom": -2.639, "structure_is_by_analogy": true}, {"formula": "BaPuO4", "space_group": "Pbcm", "share_of_atoms": 0.333, "formation_energy_eV_per_atom": -3.025, "structure_is_by_analogy": true}, {"formula": "O2", "space_group": "C2/m", "share_of_atoms": 0.056, "formation_energy_eV_per_atom": -0.028, "structure_is_from": "the Materials Project"}], "energy_above_that_mixture_meV_per_atom": 51}, "notes_on_the_results": {"notes": ["The crystal's relaxation began in space group R-3m with 18 atoms in the primitive cell, and didn't keep that symmetry.", "Through its 12 O, Ba shares faces with 6 Pu. Through its 6 O, each Pu shares faces with 2 Ba, and corners with 4 Pu (Pu–O–Pu 136 to 142°). That count leaves out K.", "Against the structure on which the magnetic orders were first compared, the lowest one's relaxation strains the crystal by up to 3.6% and shifts atoms by up to 0.34 Å.", "The band gap is direct, at the zone-boundary point k = (0.5, 0.5, 0). Both edges of the gap belong to the majority spin. r²SCAN puts the filled 5f levels of plutonium too high and the empty ones too low, so the real gap may be much wider than r²SCAN's, as it was by 1.5 to 2 eV in our tests of three dioxides. Here k is in the reciprocal axes of the conventional cell."]}, "run_times": {"relaxation_and_ground_state": ["The learned potential PET-OMat, first guess at the structure, which DFT may not use (18 atoms): 7 s on 4 vCPUs (Intel Xeon).", "r²SCAN single point, 3 runs (18 atoms): from 17 s (108 k-points, light settings) to 51 s (98 k-points, spin-polarised, light settings) on 4 vCPUs, summing to 87 s.", "r²SCAN single point, 20 runs (spin-polarised): from 10 s (18 atoms, 108 k-points, light settings) to 8.9 min (36 atoms, 64 k-points, light settings) on 16 vCPUs, summing to 40 min.", "r²SCAN relaxation, 4 runs (spin-polarised): from 2.4 min (18 atoms, 5×5×5 k-mesh, 7 steps) to 28 min (36 atoms, 75 k-points, 12 steps) on 16 vCPUs, summing to 51 min.", "r²SCAN single point with band energies, 4 runs (18 atoms, spin-polarised): from 27 s (3×3×3 k-mesh, bands at 15 k-points) to 5.7 min (5×5×5 k-mesh, bands at 157 k-points) on 16 vCPUs, summing to 13 min.", "r²SCAN+SOC single point with band energies, 2 runs (18 atoms, 3×3×3 k-mesh): 7.4 min (bands at 15 k-points) and 13 min (with a search for the band edges over many further k-points) on 16 vCPUs.", "Together these used 33 vCPU-hours."]}}